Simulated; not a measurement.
{"formula": "RbTlSe2", "space_group": "I4/mcm", "property": "electric field gradients and quadrupole couplings", "method": {"name": "r²SCAN+rVV10", "program": "dft", "known_error": "In our tests on 74 crystals, 83 quadrupole couplings of various elements lay typically 10% from the measured ones, and within 25% four times in five, though small ones can be far off."}, "notes": ["The gradients are for atoms at rest. Vzz is the tensor's principal value of largest size. A coupling is the size of eQVzz/h, for the isotope's tabulated quadrupole moment Q (Stone, IAEA, INDC(NDS)-0833, 2021).", "Spin–orbit coupling is left out, which can move the gradients at and beside Tl. In our tests it moved some heavy elements' by next to nothing, and Bi's in Bi₂Se₃ by over half.", "We haven't compared a gradient at Tl with measurement, so the known error doesn't cover it.", "The remaining notes are on the crystal's structure and ground state.", "The gap in r²SCAN+rVV10 is typically 20 to 30% too narrow, by our tests.", "With spin–orbit coupling a gap in r²SCAN+rVV10 is usually too narrow, so it needn't be nearer the real one than the gap without."], "values": {"sites": {"Rb": {"Vzz_1e21_V_per_m2": 3.88, "asymmetry": 0.0, "Vzz_axis": "along c (towards a neighbouring Rb)", "isotope": "87Rb", "quadrupole_coupling_size_MHz": 12.5, "highest_NQR_line_MHz": 6.26}, "Tl": {"Vzz_1e21_V_per_m2": -9.52, "asymmetry": 0.0}, "Se": {"Vzz_1e21_V_per_m2": -30.8, "asymmetry": 0.38}}}, "structure": {"cell": {"a": 8.256, "c": 7.157}, "sites": [["Rb", "4a", 0, 0, 0.25], ["Tl", "4b", 0, 0.5, 0.25], ["Se", "8h", 0.1725, 0.6725, 0]], "relaxed_in": "r²SCAN+rVV10", "starting_structure": "a calculated one, made by putting other elements into a structure from the Materials Project or the Crystallography Open Database and relaxing it with the learned potential PET-OMat"}, "ground_state": {"method": "r²SCAN+rVV10", "program": "dft", "energy_above_hull_meV_per_atom": 0, "magnetic_order": "none"}, "run_times": {"this_property": ["r²SCAN+rVV10 single point with electric field gradients (8 atoms, 192 k-points): 16 s on 4 vCPUs (Intel Xeon)."]}}